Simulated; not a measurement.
{"formula": "Sr3Al2N4", "space_group": "C2/c", "property": "orbital make-up of the electronic states", "method": {"name": "r²SCAN, with Löwdin's projections of the states", "program": "our DFT code", "known_error": "In our tests on 61 crystals, our DFT code and VASP agreed within 0.05 eV on a centre and 1 point on a share nine times in ten, but another choice of orbitals often changes a share by 10 to 60% of itself, and typically moves a centre by 0.1 eV, or by 0.3 for an early metal's d and 0.7 for a metal's p."}, "notes": ["Our DFT code projects the states on free atoms' orbitals, made orthogonal by Löwdin's method, and our own script averages over energy, so counts and shares are approximate.", "A shell's centre is the mean energy of the middle 80% of its filled states, over all its element's atoms, and its marks are the means around their 10% and 90% points. Its count includes its share of the bonds, so a formally empty shell has one too.", "What a shell has below the lowest energy that is counted, as in the 2s bands of N, O and F, is left out, so its count can be short.", "Energies are from the valence-band top, and states are counted down to −12 eV. A shell may have gaps between its marks, so its centre is a mean and needn't be a level. Weight in a distant band can pull a mark far out, and the centre too.", "The shares of the highest filled and the lowest empty state are means over any states that are degenerate with them. Those within 0.3 eV can differ, since a flatter band nearby can outweigh that state.", "The rest of the states lies in shells that aren't named, such as most elements' outer s, or in no orbital, as between the atoms. Most metals' empty p shells aren't projected on, so their neighbours' counts and shares take in part of that weight.", "The empty d shell of Sr is projected on for the shares, and not for the counts.", "The d shell of Sr is wide enough to take in part of the neighbours' states, so its weight in the filled states can be too high.", "The remaining notes are on the crystal's structure and ground state.", "The gap in r²SCAN is typically 20 to 30% too narrow, by our tests."], "values": {"filled_shells": {"Al 3p": {"electrons_per_atom": 0.9, "centre_eV": -2.57, "lower_mark_eV": -3.7, "upper_mark_eV": -1.3}, "N 2p": {"electrons_per_atom": 4.7, "centre_eV": -1.62, "lower_mark_eV": -3.8, "upper_mark_eV": -0.4}}, "shares_within_0.3_eV_of_the_valence_band_top_percent": {"N 2p": 88, "Sr 4d": 7, "Al 3p": 1, "the rest": 5}, "shares_within_0.3_eV_of_the_conduction_band_bottom_percent": {"Sr 4d": 85, "N 2p": 7, "Al 3p": 2, "the rest": 6}, "shares_of_the_highest_filled_state_percent": {"N 2p": 91, "Sr 4d": 5, "Al 3p": 1, "the rest": 3}, "shares_of_the_lowest_empty_state_percent": {"Sr 4d": 86, "N 2p": 7, "Al 3p": 2, "the rest": 5}}, "structure": {"cell": {"a": 11.154, "b": 8.613, "c": 5.718, "beta": 93.56}, "sites": [["Sr", "4e", 0, 0.1022, 0.25], ["Sr", "8f", 0.1207, 0.3614, 0.5597], ["Al", "8f", 0.2082, 0.1183, 0.9239], ["N", "8f", 0.1281, 0.3102, 0.0178], ["N", "8f", 0.1726, 0.0631, 0.6033]], "relaxed_in": "r²SCAN", "starting_structure": "a calculated one from the Alexandria database"}, "ground_state": {"method": "r²SCAN", "program": "our DFT code", "energy_above_hull_meV_per_atom": 49, "magnetic_order": "none"}, "notes_on_the_results": {"notes": ["The remaining notes are on the crystal's structure and ground state.", "The crystal lies 49 meV per atom above another structure of this formula, one from the Materials Project in space group Pnna."]}, "run_times": {"this_property": ["Our DFT code, r²SCAN single point with density of states, 2 runs (18 atoms, 80 k-points, 640-point k-mesh for the density of states): 21 to 27 s each on 16 vCPUs (AMD EPYC).", "Of these, the runs added for the analysis of the shells (methods run: r²SCAN) used 5.6 vCPU-minutes.", "Of these, the runs added for the analysis of the band edges (methods run: r²SCAN) used 7.2 vCPU-minutes.", "A calculation may also rest on runs that weren't added for it."]}}